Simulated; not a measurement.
{"material": "amorphous Sc₀.₉Ta₀.₁O₁.₆ on 4H-SiC", "family": "amorphous insulators on GaN and silicon carbide", "design": {"channel": "4H-SiC", "host": "Sc", "guest": "Ta", "share": 0.1, "nitrogen": 0}, "what": "one periodic stack of amorphous Sc₀.₉Ta₀.₁O₁.₆ and 4H-SiC(0001), with two interfaces", "formula": "Sc34Ta4C120H24O73Si120", "method": "Quenched from the melt with the learned potential PET-MAD, and partly relaxed in r²SCAN with the channel's inner planes held. The barriers use this stack's line-up, HSE06 edges for the channel, and dielectric-dependent PBE0 edges for the vibrating glass. The channel is two mirrored halves, whose backs are capped with hydrogen and face each other across a gap.", "check_against_measurements": {"summary": "Barriers for holes were compared with 18 photoemission values from three groups, mostly of simple oxides on GaN. A change of insulator within one group's values was 0.63 eV off, against 1.03 eV for predicting no change, but among the metal oxides alone it was hardly better than predicting no change. Barriers for electrons failed the same check (1.6 eV off, no better than no change), and oxynitrides, the interface's own dipole and the other properties are unchecked.", "properties": {"barrier for holes": {"bar": "missed, with an error in a change of 0.63 eV, where 0.5 was allowed and predicting no change gives 1.03", "least_change_taken_as_resolved": "0.65 eV"}}, "failed": {"barrier for electrons": "an error in a change of 1.63 eV, against a bar of 0.50 and 1.60 for predicting no change"}}, "known_limit": "Against 12 measured cases on GaN and SiC, ten of this method's conduction edges were within about 0.8 eV, as often high as low. MgO's was about 3 eV too low, and that of an oxide of Al and Ti 1.5 eV too high. So a change in the barrier for electrons between insulators was no better than predicting none.", "caveats": ["By our own rule, a cell is partly crystallised if its cations' strongest Bragg peak is over half a perfect crystal's. Glassy ones have 0.15 to 0.4 of it, and some lie between.", "The hybrid's gaps of these glasses can miss those of real films by about 2 eV either way. Silica's is 9.9 eV against a measured 8.9 (Afanas'ev and Stesmans, 2000), and MgO's barriers on GaN are 2.3 eV for holes and 0.1 for electrons, against a measured 1.2 and 2.8 (Supardan and colleagues, 2019)."], "caution": "Some of these results are doubtful; see the notes after them.", "quench_ps": 13.8, "partly_crystallised": false, "strongest_bragg_peak_of_the_cations": 0.335, "barriers_ev": {"electrons": 0.248, "holes": 2.367}, "r2scan_gap_at_one_k_point_ev": 2.524, "largest_force_left_ev_angstrom": 0.1, "structure_from_learned_potential": {"lattice_angstrom": [[9.228, 5.328, 0.0], [-9.228, 5.328, 0.0], [0.0, 0.0, 43.589]], "sites_fractional": [["Si", 0.9986, 0.505, 0.6304], ["Si", 0.1674, 0.8366, 0.6282], ["Si", 0.9969, 0.9993, 0.6286], ["Si", 0.1586, 0.328, 0.6295], ["Si", 0.328, 0.663, 0.6281], ["Si", 0.3323, 0.1682, 0.6287], ["Si", 0.4958, 0.4977, 0.6287], ["Si", 0.6612, 0.8326, 0.6299], ["Si", 0.4997, 0.0023, 0.6291], ["Si", 0.665, 0.3336, 0.6283], ["Si", 0.8278, 0.6639, 0.6293], ["Si", 0.8341, 0.1693, 0.6304], ["C", 0.1649, 0.6682, 0.6143], ["C", 0.334, 0.0021, 0.6141], ["C", 0.1631, 0.1657, 0.6143], ["C", 0.3277, 0.4953, 0.6148], ["C", 0.496, 0.8325, 0.6148], ["C", 0.499, 0.3339, 0.614], ["C", 0.6626, 0.6667, 0.6148], ["C", 0.83, 0.0005, 0.6154], ["C", 0.6675, 0.1673, 0.6149], ["C", 0.8314, 0.5006, 0.6145], ["C", 0.9966, 0.8319, 0.6148], ["C", 0.9974, 0.3357, 0.6154], ["Si", 0.1661, 0.6669, 0.571], ["Si", 0.3336, 0.0003, 0.5709], ["Si", 0.166, 0.1666, 0.5711], ["Si", 0.332, 0.4987, 0.5712], ["Si", 0.4993, 0.8332, 0.5713], ["Si", 0.4999, 0.3335, 0.5709], ["Si", 0.666, 0.6667, 0.5712], ["Si", 0.8325, 0.0002, 0.5715], ["Si", 0.6671, 0.1667, 0.5713], ["Si", 0.8332, 0.5003, 0.5712], ["Si", 0.9992, 0.8329, 0.5712], ["Si", 0.9994, 0.3337, 0.5715], ["C", 0.1667, 0.5, 0.5566], ["C", 0.3333, 0.8333, 0.5566], ["C", 0.1667, 1.0, 0.5566], ["C", 0.3333, 0.3333, 0.5566], ["C", 0.5, 0.6667, 0.5566], ["C", 0.5, 0.1667, 0.5566], ["C", 0.6667, 0.5, 0.5566], ["C", 0.8333, 0.8333, 0.5566], ["C", 0.6667, 1.0, 0.5566], ["C", 0.8333, 0.3333, 0.5566], ["C", 0.0, 0.6667, 0.5566], ["C", 0.0, 0.1667, 0.5566], ["Si", 0.1667, 0.5, 0.5132], ["Si", 0.3333, 0.8333, 0.5132], ["Si", 0.1667, 1.0, 0.5132], ["Si", 0.3333, 0.3333, 0.5132], ["Si", 0.5, 0.6667, 0.5132], ["Si", 0.5, 0.1667, 0.5132], ["Si", 0.6667, 0.5, 0.5132], ["Si", 0.8333, 0.8333, 0.5132], ["Si", 0.6667, 1.0, 0.5132], ["Si", 0.8333, 0.3333, 0.5132], ["Si", 0.0, 0.6667, 0.5132], ["Si", 0.0, 0.1667, 0.5132], ["C", 0.1667, 0.6667, 0.4987], ["C", 0.3333, 0.0, 0.4987], ["C", 0.1667, 0.1667, 0.4987], ["C", 0.3333, 0.5, 0.4987], ["C", 0.5, 0.8333, 0.4987], ["C", 0.5, 0.3333, 0.4987], ["C", 0.6667, 0.6667, 0.4987], ["C", 0.8333, 0.0, 0.4987], ["C", 0.6667, 0.1667, 0.4987], ["C", 0.8333, 0.5, 0.4987], ["C", 0.0, 0.8333, 0.4987], ["C", 0.0, 0.3333, 0.4987], ["Si", 0.1667, 0.6667, 0.4554], ["Si", 0.3333, 0.0, 0.4554], ["Si", 0.1667, 0.1667, 0.4554], ["Si", 0.3333, 0.5, 0.4554], ["Si", 0.5, 0.8333, 0.4554], ["Si", 0.5, 0.3333, 0.4554], ["Si", 0.6667, 0.6667, 0.4554], ["Si", 0.8333, 0.0, 0.4554], ["Si", 0.6667, 0.1667, 0.4554], ["Si", 0.8333, 0.5, 0.4554], ["Si", 0.0, 0.8333, 0.4554], ["Si", 0.0, 0.3333, 0.4554], ["C", 1.0, 0.5, 0.4411], ["C", 0.1667, 0.8333, 0.4411], ["C", 0.0, 0.0, 0.4411], ["C", 0.1667, 0.3333, 0.4411], ["C", 0.3333, 0.6667, 0.4411], ["C", 0.3333, 0.1667, 0.4411], ["C", 0.5, 0.5, 0.4411], ["C", 0.6667, 0.8333, 0.4411], ["C", 0.5, 1.0, 0.4411], ["C", 0.6667, 0.3333, 0.4411], ["C", 0.8333, 0.6667, 0.4411], ["C", 0.8333, 0.1667, 0.4411], ["Si", 1.0, 0.5, 0.3976], ["Si", 0.1667, 0.8333, 0.3976], ["Si", 0.0, 0.0, 0.3976], ["Si", 0.1667, 0.3333, 0.3976], ["Si", 0.3333, 0.6667, 0.3976], ["Si", 0.3333, 0.1667, 0.3976], ["Si", 0.5, 0.5, 0.3976], ["Si", 0.6667, 0.8333, 0.3976], ["Si", 0.5, 1.0, 0.3976], ["Si", 0.6667, 0.3333, 0.3976], ["Si", 0.8333, 0.6667, 0.3976], ["Si", 0.8333, 0.1667, 0.3976], ["C", 0.1667, 0.6667, 0.3832], ["C", 0.3333, 0.0, 0.3832], ["C", 0.1667, 0.1667, 0.3832], ["C", 0.3333, 0.5, 0.3832], ["C", 0.5, 0.8333, 0.3832], ["C", 0.5, 0.3333, 0.3832], ["C", 0.6667, 0.6667, 0.3832], ["C", 0.8333, 0.0, 0.3832], ["C", 0.6667, 0.1667, 0.3832], ["C", 0.8333, 0.5, 0.3832], ["C", 0.0, 0.8333, 0.3832], ["C", 0.0, 0.3333, 0.3832], ["H", 0.1667, 0.6667, 0.3586], ["H", 0.3333, 0.0, 0.3586], ["H", 0.1667, 0.1667, 0.3586], ["H", 0.3333, 0.5, 0.3586], ["H", 0.5, 0.8333, 0.3586], ["H", 0.5, 0.3333, 0.3586], ["H", 0.6667, 0.6667, 0.3586], ["H", 0.8333, 0.0, 0.3586], ["H", 0.6667, 0.1667, 0.3586], ["H", 0.8333, 0.5, 0.3586], ["H", 0.0, 0.8333, 0.3586], ["H", 0.0, 0.3333, 0.3586], ["Si", 0.0044, 0.5057, 0.9989], ["Si", 0.1679, 0.8371, 0.9995], ["Si", 0.0053, 0.0046, 0.999], ["Si", 0.1712, 0.3387, 0.9998], ["Si", 0.3371, 0.6716, 0.0002], ["Si", 0.3398, 0.1732, 0.9995], ["Si", 0.5035, 0.5032, 0.0003], ["Si", 0.6718, 0.8338, 0.999], ["Si", 0.507, 0.0067, 0.0], ["Si", 0.6709, 0.3374, 0.9997], ["Si", 0.8364, 0.6696, 0.9999], ["Si", 0.8357, 0.1686, 0.9994], ["C", 0.1703, 0.6712, 0.0141], ["C", 0.3369, 0.004, 0.0133], ["C", 0.1717, 0.1716, 0.0139], ["C", 0.3365, 0.5042, 0.0142], ["C", 0.5051, 0.8375, 0.0137], ["C", 0.5035, 0.3371, 0.0146], ["C", 0.6697, 0.6684, 0.0143], ["C", 0.8366, 0.0013, 0.0137], ["C", 0.6709, 0.1708, 0.0146], ["C", 0.8378, 0.5038, 0.014], ["C", 0.0021, 0.8368, 0.0142], ["C", 0.0036, 0.3377, 0.0136], ["Si", 0.1671, 0.6674, 0.0575], ["Si", 0.3339, 0.0008, 0.0573], ["Si", 0.1675, 0.1675, 0.0575], ["Si", 0.3336, 0.5005, 0.0577], ["Si", 0.5011, 0.8342, 0.0574], ["Si", 0.5004, 0.3338, 0.0577], ["Si", 0.6673, 0.6671, 0.0577], ["Si", 0.8338, 0.9999, 0.0573], ["Si", 0.6674, 0.1673, 0.0577], ["Si", 0.8342, 0.5006, 0.0575], ["Si", 0.0001, 0.8339, 0.0576], ["Si", 0.0005, 0.3342, 0.0573], ["C", 0.1667, 0.5, 0.0721], ["C", 0.3333, 0.8333, 0.0721], ["C", 0.1667, 1.0, 0.0721], ["C", 0.3333, 0.3333, 0.0721], ["C", 0.5, 0.6667, 0.0721], ["C", 0.5, 0.1667, 0.0721], ["C", 0.6667, 0.5, 0.0721], ["C", 0.8333, 0.8333, 0.0721], ["C", 0.6667, 1.0, 0.0721], ["C", 0.8333, 0.3333, 0.0721], ["C", 0.0, 0.6667, 0.0721], ["C", 0.0, 0.1667, 0.0721], ["Si", 0.1667, 0.5, 0.1155], ["Si", 0.3333, 0.8333, 0.1155], ["Si", 0.1667, 1.0, 0.1155], ["Si", 0.3333, 0.3333, 0.1155], ["Si", 0.5, 0.6667, 0.1155], ["Si", 0.5, 0.1667, 0.1155], ["Si", 0.6667, 0.5, 0.1155], ["Si", 0.8333, 0.8333, 0.1155], ["Si", 0.6667, 1.0, 0.1155], ["Si", 0.8333, 0.3333, 0.1155], ["Si", 0.0, 0.6667, 0.1155], ["Si", 0.0, 0.1667, 0.1155], ["C", 0.1667, 0.6667, 0.13], ["C", 0.3333, 0.0, 0.13], ["C", 0.1667, 0.1667, 0.13], ["C", 0.3333, 0.5, 0.13], ["C", 0.5, 0.8333, 0.13], ["C", 0.5, 0.3333, 0.13], ["C", 0.6667, 0.6667, 0.13], ["C", 0.8333, 0.0, 0.13], ["C", 0.6667, 0.1667, 0.13], ["C", 0.8333, 0.5, 0.13], ["C", 0.0, 0.8333, 0.13], ["C", 0.0, 0.3333, 0.13], ["Si", 0.1667, 0.6667, 0.1733], ["Si", 0.3333, 0.0, 0.1733], ["Si", 0.1667, 0.1667, 0.1733], ["Si", 0.3333, 0.5, 0.1733], ["Si", 0.5, 0.8333, 0.1733], ["Si", 0.5, 0.3333, 0.1733], ["Si", 0.6667, 0.6667, 0.1733], ["Si", 0.8333, 0.0, 0.1733], ["Si", 0.6667, 0.1667, 0.1733], ["Si", 0.8333, 0.5, 0.1733], ["Si", 0.0, 0.8333, 0.1733], ["Si", 0.0, 0.3333, 0.1733], ["C", 1.0, 0.5, 0.1876], ["C", 0.1667, 0.8333, 0.1876], ["C", 0.0, 0.0, 0.1876], ["C", 0.1667, 0.3333, 0.1876], ["C", 0.3333, 0.6667, 0.1876], ["C", 0.3333, 0.1667, 0.1876], ["C", 0.5, 0.5, 0.1876], ["C", 0.6667, 0.8333, 0.1876], ["C", 0.5, 1.0, 0.1876], ["C", 0.6667, 0.3333, 0.1876], ["C", 0.8333, 0.6667, 0.1876], ["C", 0.8333, 0.1667, 0.1876], ["Si", 1.0, 0.5, 0.2311], ["Si", 0.1667, 0.8333, 0.2311], ["Si", 0.0, 0.0, 0.2311], ["Si", 0.1667, 0.3333, 0.2311], ["Si", 0.3333, 0.6667, 0.2311], ["Si", 0.3333, 0.1667, 0.2311], ["Si", 0.5, 0.5, 0.2311], ["Si", 0.6667, 0.8333, 0.2311], ["Si", 0.5, 1.0, 0.2311], ["Si", 0.6667, 0.3333, 0.2311], ["Si", 0.8333, 0.6667, 0.2311], ["Si", 0.8333, 0.1667, 0.2311], ["C", 0.1667, 0.6667, 0.2455], ["C", 0.3333, 0.0, 0.2455], ["C", 0.1667, 0.1667, 0.2455], ["C", 0.3333, 0.5, 0.2455], ["C", 0.5, 0.8333, 0.2455], ["C", 0.5, 0.3333, 0.2455], ["C", 0.6667, 0.6667, 0.2455], ["C", 0.8333, 0.0, 0.2455], ["C", 0.6667, 0.1667, 0.2455], ["C", 0.8333, 0.5, 0.2455], ["C", 0.0, 0.8333, 0.2455], ["C", 0.0, 0.3333, 0.2455], ["H", 0.1667, 0.6667, 0.2701], ["H", 0.3333, 0.0, 0.2701], ["H", 0.1667, 0.1667, 0.2701], ["H", 0.3333, 0.5, 0.2701], ["H", 0.5, 0.8333, 0.2701], ["H", 0.5, 0.3333, 0.2701], ["H", 0.6667, 0.6667, 0.2701], ["H", 0.8333, 0.0, 0.2701], ["H", 0.6667, 0.1667, 0.2701], ["H", 0.8333, 0.5, 0.2701], ["H", 0.0, 0.8333, 0.2701], ["H", 0.0, 0.3333, 0.2701], ["O", 0.3251, 0.6518, 0.6657], ["Sc", 0.6641, 0.3927, 0.8748], ["O", 0.8445, 0.1804, 0.6692], ["Sc", 0.8117, 0.3971, 0.7542], ["O", 0.3246, 0.0699, 0.7271], ["Sc", 0.068, 0.684, 0.6978], ["O", 0.0221, 0.2208, 0.842], ["O", 0.4238, 0.3962, 0.7272], ["O", 0.6647, 0.3339, 0.9629], ["O", 0.1946, 0.0943, 0.8362], ["O", 0.9813, 0.5927, 0.7392], ["O", 0.7184, 0.6499, 0.7243], ["Sc", 0.383, 0.2929, 0.8192], ["O", 0.3759, 0.9337, 0.8373], ["O", 0.3249, 0.1656, 0.6655], ["O", 0.2432, 0.7925, 0.7836], ["Sc", 0.0617, 0.0979, 0.8709], ["Sc", 0.4631, 0.8243, 0.6938], ["O", 0.5091, 0.8402, 0.8935], ["O", 0.8203, 0.5823, 0.7868], ["O", 0.3408, 0.6772, 0.9621], ["Ta", 0.9247, 0.5614, 0.8207], ["O", 0.8925, 0.9168, 0.8473], ["O", 0.5712, 0.9928, 0.7258], ["O", 0.5418, 0.9543, 0.7859], ["Ta", 0.4539, 0.6252, 0.8716], ["O", 0.51, 0.4578, 0.7883], ["O", 0.4531, 0.4783, 0.8479], ["Sc", 0.3189, 0.8453, 0.8812], ["O", 0.8702, 0.067, 0.8959], ["O", 0.8825, 0.1076, 0.7845], ["O", 0.0059, 0.8361, 0.7143], ["O", 0.6635, 0.3321, 0.6659], ["Ta", 0.3093, 0.2191, 0.7488], ["Sc", 0.3192, 0.4839, 0.6938], ["O", 0.8352, 0.6678, 0.962], ["O", 0.3476, 0.1796, 0.9608], ["O", 0.5022, 0.5011, 0.9626], ["Ta", 0.9916, 0.2206, 0.7052], ["O", 0.0146, 0.4825, 0.794], ["Sc", 0.8227, 0.8324, 0.6935], ["Sc", 0.1884, 0.0051, 0.9321], ["O", 0.8129, 0.6567, 0.6672], ["O", 0.1775, 0.1767, 0.9105], ["O", 0.0274, 0.3471, 0.91], ["O", 0.0036, 0.5237, 0.6674], ["Sc", 0.402, 0.7697, 0.8109], ["O", 0.6523, 0.332, 0.7246], ["Sc", 0.1739, 0.5226, 0.9313], ["Sc", 0.988, 0.1669, 0.9359], ["Sc", 0.5635, 0.12, 0.8176], ["O", 0.1371, 0.4114, 0.7228], ["O", 0.271, 0.7682, 0.7219], ["Sc", 0.206, 0.9263, 0.8123], ["O", 0.1692, 0.6818, 0.9084], ["O", 0.6651, 0.7092, 0.8902], ["O", 0.1544, 0.8394, 0.962], ["Sc", 0.1836, 0.6026, 0.7565], ["O", 0.8748, 0.4064, 0.849], ["O", 0.6984, 0.7739, 0.775], ["O", 0.0223, 0.0195, 0.9616], ["O", 0.1424, 0.3175, 0.6679], ["Sc", 0.7166, 0.9304, 0.8648], ["O", 0.8575, 0.2615, 0.7257], ["O", 0.5306, 0.3782, 0.9107], ["O", 0.4873, 0.4882, 0.6665], ["O", 0.1464, 0.1665, 0.7218], ["O", 0.8399, 0.1642, 0.9625], ["Sc", 0.6463, 0.6263, 0.8131], ["O", 0.3626, 0.6236, 0.7774], ["Sc", 0.7162, 0.9725, 0.759], ["O", 0.4585, 0.662, 0.7169], ["O", 0.579, 0.7612, 0.8354], ["Sc", 0.8677, 0.2544, 0.8807], ["Sc", 0.6693, 0.5916, 0.9307], ["O", 0.357, 0.5253, 0.9087], ["Sc", 0.512, 0.8422, 0.9406], ["O", 0.213, 0.2391, 0.7833], ["Sc", 0.0274, 0.0699, 0.8048], ["Sc", 0.5218, 0.5982, 0.7529], ["Sc", 0.8948, 0.2603, 0.8129], ["Sc", 0.9042, 0.7463, 0.7545], ["O", 0.8213, 0.577, 0.9037], ["O", 0.0197, 0.5258, 0.9612], ["O", 0.9939, 0.9983, 0.6666], ["Sc", 0.3908, 0.9504, 0.7527], ["O", 0.039, 0.9087, 0.7843], ["O", 0.6571, 0.8332, 0.6677], ["O", 0.3788, 0.1191, 0.7846], ["O", 0.5318, 0.2652, 0.8408], ["O", 0.8597, 0.017, 0.72], ["O", 0.5162, 0.012, 0.9618], ["Sc", 0.3478, 0.3482, 0.9321], ["Sc", 0.1745, 0.0173, 0.6919], ["O", 0.5133, 0.0091, 0.6668], ["O", 0.0508, 0.7387, 0.8391], ["Sc", 0.0001, 0.6758, 0.9322], ["O", 0.3612, 0.0135, 0.9093], ["O", 0.1776, 0.3455, 0.9613], ["Sc", 0.5439, 0.1888, 0.9316], ["O", 0.7616, 0.5748, 0.8433], ["O", 0.3133, 0.6592, 0.8535], ["O", 0.0364, 0.8638, 0.9028], ["O", 0.7305, 0.27, 0.7912], ["Sc", 0.6347, 0.4729, 0.6955], ["O", 0.7241, 0.1051, 0.8434], ["Sc", 0.6683, 0.182, 0.6967], ["O", 0.6911, 0.2455, 0.8983], ["O", 0.6625, 0.8188, 0.9611], ["O", 0.1708, 0.8479, 0.6658], ["Sc", 0.88, 0.7483, 0.873]]}, "structure_after_r2scan": {"lattice_angstrom": [[9.228, 5.328, 0.0], [-9.228, 5.328, 0.0], [0.0, 0.0, 43.589]], "sites_fractional": [["Si", 0.9986, 0.5029, 0.6302], ["Si", 0.1675, 0.8348, 0.6282], ["Si", 0.9975, 0.9978, 0.6286], ["Si", 0.1587, 0.3266, 0.6293], ["Si", 0.3283, 0.6619, 0.6281], ["Si", 0.3321, 0.1664, 0.6287], ["Si", 0.4965, 0.4964, 0.6285], ["Si", 0.6621, 0.8313, 0.6298], ["Si", 0.5, 0.001, 0.629], ["Si", 0.6652, 0.3319, 0.6281], ["Si", 0.828, 0.6621, 0.6291], ["Si", 0.8345, 0.1677, 0.6301], ["C", 0.1651, 0.6667, 0.6143], ["C", 0.334, 0.0007, 0.6142], ["C", 0.1634, 0.1644, 0.6144], ["C", 0.3281, 0.4944, 0.6149], ["C", 0.4967, 0.8314, 0.615], ["C", 0.4989, 0.3322, 0.6141], ["C", 0.6631, 0.6655, 0.6147], ["C", 0.8307, 0.9992, 0.6155], ["C", 0.6677, 0.1659, 0.6149], ["C", 0.8315, 0.4988, 0.6145], ["C", 0.997, 0.8306, 0.6149], ["C", 0.9976, 0.3342, 0.6153], ["Si", 0.1662, 0.6667, 0.5711], ["Si", 0.3337, 0.0001, 0.571], ["Si", 0.166, 0.1663, 0.5711], ["Si", 0.332, 0.4984, 0.5712], ["Si", 0.4994, 0.833, 0.5713], ["Si", 0.4998, 0.3331, 0.5709], ["Si", 0.666, 0.6665, 0.5713], ["Si", 0.8327, 0.9999, 0.5715], ["Si", 0.6672, 0.1665, 0.5712], ["Si", 0.8332, 0.4999, 0.5712], ["Si", 0.9992, 0.8326, 0.5712], ["Si", 0.9994, 0.3335, 0.5715], ["C", 0.1667, 0.5, 0.5566], ["C", 0.3333, 0.8333, 0.5566], ["C", 0.1667, 1.0, 0.5566], ["C", 0.3333, 0.3333, 0.5566], ["C", 0.5, 0.6667, 0.5566], ["C", 0.5, 0.1667, 0.5566], ["C", 0.6667, 0.5, 0.5566], ["C", 0.8333, 0.8333, 0.5566], ["C", 0.6667, 1.0, 0.5566], ["C", 0.8333, 0.3333, 0.5566], ["C", 0.0, 0.6667, 0.5566], ["C", 0.0, 0.1667, 0.5566], ["Si", 0.1667, 0.5, 0.5132], ["Si", 0.3333, 0.8333, 0.5132], ["Si", 0.1667, 1.0, 0.5132], ["Si", 0.3333, 0.3333, 0.5132], ["Si", 0.5, 0.6667, 0.5132], ["Si", 0.5, 0.1667, 0.5132], ["Si", 0.6667, 0.5, 0.5132], ["Si", 0.8333, 0.8333, 0.5132], ["Si", 0.6667, 1.0, 0.5132], ["Si", 0.8333, 0.3333, 0.5132], ["Si", 0.0, 0.6667, 0.5132], ["Si", 0.0, 0.1667, 0.5132], ["C", 0.1667, 0.6667, 0.4987], ["C", 0.3333, 0.0, 0.4987], ["C", 0.1667, 0.1667, 0.4987], ["C", 0.3333, 0.5, 0.4987], ["C", 0.5, 0.8333, 0.4987], ["C", 0.5, 0.3333, 0.4987], ["C", 0.6667, 0.6667, 0.4987], ["C", 0.8333, 0.0, 0.4987], ["C", 0.6667, 0.1667, 0.4987], ["C", 0.8333, 0.5, 0.4987], ["C", 0.0, 0.8333, 0.4987], ["C", 0.0, 0.3333, 0.4987], ["Si", 0.1667, 0.6667, 0.4554], ["Si", 0.3333, 0.0, 0.4554], ["Si", 0.1667, 0.1667, 0.4554], ["Si", 0.3333, 0.5, 0.4554], ["Si", 0.5, 0.8333, 0.4554], ["Si", 0.5, 0.3333, 0.4554], ["Si", 0.6667, 0.6667, 0.4554], ["Si", 0.8333, 0.0, 0.4554], ["Si", 0.6667, 0.1667, 0.4554], ["Si", 0.8333, 0.5, 0.4554], ["Si", 0.0, 0.8333, 0.4554], ["Si", 0.0, 0.3333, 0.4554], ["C", 1.0, 0.5, 0.4411], ["C", 0.1667, 0.8333, 0.4411], ["C", 0.0, 0.0, 0.4411], ["C", 0.1667, 0.3333, 0.4411], ["C", 0.3333, 0.6667, 0.4411], ["C", 0.3333, 0.1667, 0.4411], ["C", 0.5, 0.5, 0.4411], ["C", 0.6667, 0.8333, 0.4411], ["C", 0.5, 1.0, 0.4411], ["C", 0.6667, 0.3333, 0.4411], ["C", 0.8333, 0.6667, 0.4411], ["C", 0.8333, 0.1667, 0.4411], ["Si", 1.0, 0.5, 0.3976], ["Si", 0.1667, 0.8333, 0.3976], ["Si", 0.0, 0.0, 0.3976], ["Si", 0.1667, 0.3333, 0.3976], ["Si", 0.3333, 0.6667, 0.3976], ["Si", 0.3333, 0.1667, 0.3976], ["Si", 0.5, 0.5, 0.3976], ["Si", 0.6667, 0.8333, 0.3976], ["Si", 0.5, 1.0, 0.3976], ["Si", 0.6667, 0.3333, 0.3976], ["Si", 0.8333, 0.6667, 0.3976], ["Si", 0.8333, 0.1667, 0.3976], ["C", 0.1667, 0.6667, 0.3832], ["C", 0.3333, 0.0, 0.3832], ["C", 0.1667, 0.1667, 0.3832], ["C", 0.3333, 0.5, 0.3832], ["C", 0.5, 0.8333, 0.3832], ["C", 0.5, 0.3333, 0.3832], ["C", 0.6667, 0.6667, 0.3832], ["C", 0.8333, 0.0, 0.3832], ["C", 0.6667, 0.1667, 0.3832], ["C", 0.8333, 0.5, 0.3832], ["C", 0.0, 0.8333, 0.3832], ["C", 0.0, 0.3333, 0.3832], ["H", 0.1667, 0.6667, 0.3586], ["H", 0.3333, 0.0, 0.3586], ["H", 0.1667, 0.1667, 0.3586], ["H", 0.3333, 0.5, 0.3586], ["H", 0.5, 0.8333, 0.3586], ["H", 0.5, 0.3333, 0.3586], ["H", 0.6667, 0.6667, 0.3586], ["H", 0.8333, 0.0, 0.3586], ["H", 0.6667, 0.1667, 0.3586], ["H", 0.8333, 0.5, 0.3586], ["H", 0.0, 0.8333, 0.3586], ["H", 0.0, 0.3333, 0.3586], ["Si", 0.0025, 0.5024, 0.9992], ["Si", 0.1657, 0.8334, 0.9998], ["Si", 0.0032, 0.0013, 0.9993], ["Si", 0.1688, 0.335, 0.9999], ["Si", 0.3348, 0.6683, 0.0003], ["Si", 0.3374, 0.1692, 0.9996], ["Si", 0.501, 0.5, 0.0003], ["Si", 0.6697, 0.8325, 0.9994], ["Si", 0.5046, 0.0032, 0.0001], ["Si", 0.6686, 0.3354, 0.9995], ["Si", 0.8347, 0.6669, 0.9999], ["Si", 0.834, 0.1663, 0.9995], ["C", 0.1685, 0.6685, 0.0142], ["C", 0.3349, 0.0008, 0.0133], ["C", 0.17, 0.1686, 0.0138], ["C", 0.3346, 0.5014, 0.0141], ["C", 0.5027, 0.8349, 0.0139], ["C", 0.5014, 0.3342, 0.0145], ["C", 0.6679, 0.6662, 0.0141], ["C", 0.8354, 0.9996, 0.0138], ["C", 0.669, 0.1688, 0.0143], ["C", 0.8358, 0.501, 0.0139], ["C", 0.0004, 0.834, 0.0142], ["C", 0.0019, 0.3349, 0.0136], ["Si", 0.1668, 0.6669, 0.0576], ["Si", 0.3335, 0.0001, 0.0574], ["Si", 0.1673, 0.1671, 0.0575], ["Si", 0.3333, 0.5, 0.0577], ["Si", 0.5005, 0.8337, 0.0575], ["Si", 0.5, 0.3332, 0.0577], ["Si", 0.667, 0.6666, 0.0576], ["Si", 0.8336, 0.9995, 0.0573], ["Si", 0.6671, 0.1671, 0.0576], ["Si", 0.8338, 0.4999, 0.0574], ["Si", 0.9997, 0.8333, 0.0576], ["Si", 0.0002, 0.3337, 0.0573], ["C", 0.1667, 0.5, 0.0721], ["C", 0.3333, 0.8333, 0.0721], ["C", 0.1667, 1.0, 0.0721], ["C", 0.3333, 0.3333, 0.0721], ["C", 0.5, 0.6667, 0.0721], ["C", 0.5, 0.1667, 0.0721], ["C", 0.6667, 0.5, 0.0721], ["C", 0.8333, 0.8333, 0.0721], ["C", 0.6667, 1.0, 0.0721], ["C", 0.8333, 0.3333, 0.0721], ["C", 0.0, 0.6667, 0.0721], ["C", 0.0, 0.1667, 0.0721], ["Si", 0.1667, 0.5, 0.1155], ["Si", 0.3333, 0.8333, 0.1155], ["Si", 0.1667, 1.0, 0.1155], ["Si", 0.3333, 0.3333, 0.1155], ["Si", 0.5, 0.6667, 0.1155], ["Si", 0.5, 0.1667, 0.1155], ["Si", 0.6667, 0.5, 0.1155], ["Si", 0.8333, 0.8333, 0.1155], ["Si", 0.6667, 1.0, 0.1155], ["Si", 0.8333, 0.3333, 0.1155], ["Si", 0.0, 0.6667, 0.1155], ["Si", 0.0, 0.1667, 0.1155], ["C", 0.1667, 0.6667, 0.13], ["C", 0.3333, 0.0, 0.13], ["C", 0.1667, 0.1667, 0.13], ["C", 0.3333, 0.5, 0.13], ["C", 0.5, 0.8333, 0.13], ["C", 0.5, 0.3333, 0.13], ["C", 0.6667, 0.6667, 0.13], ["C", 0.8333, 0.0, 0.13], ["C", 0.6667, 0.1667, 0.13], ["C", 0.8333, 0.5, 0.13], ["C", 0.0, 0.8333, 0.13], ["C", 0.0, 0.3333, 0.13], ["Si", 0.1667, 0.6667, 0.1733], ["Si", 0.3333, 0.0, 0.1733], ["Si", 0.1667, 0.1667, 0.1733], ["Si", 0.3333, 0.5, 0.1733], ["Si", 0.5, 0.8333, 0.1733], ["Si", 0.5, 0.3333, 0.1733], ["Si", 0.6667, 0.6667, 0.1733], ["Si", 0.8333, 0.0, 0.1733], ["Si", 0.6667, 0.1667, 0.1733], ["Si", 0.8333, 0.5, 0.1733], ["Si", 0.0, 0.8333, 0.1733], ["Si", 0.0, 0.3333, 0.1733], ["C", 1.0, 0.5, 0.1876], ["C", 0.1667, 0.8333, 0.1876], ["C", 0.0, 0.0, 0.1876], ["C", 0.1667, 0.3333, 0.1876], ["C", 0.3333, 0.6667, 0.1876], ["C", 0.3333, 0.1667, 0.1876], ["C", 0.5, 0.5, 0.1876], ["C", 0.6667, 0.8333, 0.1876], ["C", 0.5, 1.0, 0.1876], ["C", 0.6667, 0.3333, 0.1876], ["C", 0.8333, 0.6667, 0.1876], ["C", 0.8333, 0.1667, 0.1876], ["Si", 1.0, 0.5, 0.2311], ["Si", 0.1667, 0.8333, 0.2311], ["Si", 0.0, 0.0, 0.2311], ["Si", 0.1667, 0.3333, 0.2311], ["Si", 0.3333, 0.6667, 0.2311], ["Si", 0.3333, 0.1667, 0.2311], ["Si", 0.5, 0.5, 0.2311], ["Si", 0.6667, 0.8333, 0.2311], ["Si", 0.5, 1.0, 0.2311], ["Si", 0.6667, 0.3333, 0.2311], ["Si", 0.8333, 0.6667, 0.2311], ["Si", 0.8333, 0.1667, 0.2311], ["C", 0.1667, 0.6667, 0.2455], ["C", 0.3333, 0.0, 0.2455], ["C", 0.1667, 0.1667, 0.2455], ["C", 0.3333, 0.5, 0.2455], ["C", 0.5, 0.8333, 0.2455], ["C", 0.5, 0.3333, 0.2455], ["C", 0.6667, 0.6667, 0.2455], ["C", 0.8333, 0.0, 0.2455], ["C", 0.6667, 0.1667, 0.2455], ["C", 0.8333, 0.5, 0.2455], ["C", 0.0, 0.8333, 0.2455], ["C", 0.0, 0.3333, 0.2455], ["H", 0.1667, 0.6667, 0.2701], ["H", 0.3333, 0.0, 0.2701], ["H", 0.1667, 0.1667, 0.2701], ["H", 0.3333, 0.5, 0.2701], ["H", 0.5, 0.8333, 0.2701], ["H", 0.5, 0.3333, 0.2701], ["H", 0.6667, 0.6667, 0.2701], ["H", 0.8333, 0.0, 0.2701], ["H", 0.6667, 0.1667, 0.2701], ["H", 0.8333, 0.5, 0.2701], ["H", 0.0, 0.8333, 0.2701], ["H", 0.0, 0.3333, 0.2701], ["O", 0.3254, 0.6506, 0.6658], ["Sc", 0.6578, 0.3781, 0.8745], ["O", 0.8442, 0.1769, 0.6691], ["Sc", 0.8079, 0.3864, 0.7545], ["O", 0.3246, 0.0661, 0.7281], ["Sc", 0.0698, 0.6796, 0.6973], ["O", 0.0162, 0.206, 0.8423], ["O", 0.4214, 0.3929, 0.726], ["O", 0.661, 0.3356, 0.9623], ["O", 0.188, 0.078, 0.8365], ["O", 0.9784, 0.5849, 0.7389], ["O", 0.7187, 0.6456, 0.7242], ["Sc", 0.3752, 0.274, 0.8197], ["O", 0.3731, 0.9177, 0.8374], ["O", 0.3247, 0.1628, 0.6656], ["O", 0.241, 0.7794, 0.7836], ["Sc", 0.0557, 0.0828, 0.8714], ["Sc", 0.4655, 0.8219, 0.6934], ["O", 0.5057, 0.8262, 0.8932], ["O", 0.8128, 0.5659, 0.7868], ["O", 0.3378, 0.6713, 0.9622], ["Ta", 0.9194, 0.5489, 0.8209], ["O", 0.8867, 0.9034, 0.8481], ["O", 0.5718, 0.9884, 0.726], ["O", 0.5373, 0.938, 0.7858], ["Ta", 0.4504, 0.6103, 0.8719], ["O", 0.4979, 0.4351, 0.7869], ["O", 0.4495, 0.4634, 0.8477], ["Sc", 0.3159, 0.833, 0.8814], ["O", 0.8638, 0.0553, 0.896], ["O", 0.8776, 0.0914, 0.7849], ["O", 0.0071, 0.8308, 0.7145], ["O", 0.6641, 0.3292, 0.6659], ["Ta", 0.3123, 0.2172, 0.749], ["Sc", 0.3201, 0.4813, 0.6932], ["O", 0.8337, 0.6626, 0.9619], ["O", 0.3438, 0.1718, 0.9608], ["O", 0.4974, 0.4943, 0.9624], ["Ta", 0.9914, 0.216, 0.7049], ["O", 0.0081, 0.4695, 0.7936], ["Sc", 0.8239, 0.8283, 0.6934], ["Sc", 0.1846, 0.9961, 0.9323], ["O", 0.8133, 0.6541, 0.667], ["O", 0.1727, 0.1664, 0.9106], ["O", 0.0231, 0.3365, 0.91], ["O", 0.0038, 0.5194, 0.6673], ["Sc", 0.3978, 0.7538, 0.811], ["O", 0.6498, 0.3264, 0.7246], ["Sc", 0.1696, 0.5121, 0.9317], ["Sc", 0.9817, 0.1564, 0.9363], ["Sc", 0.5585, 0.1051, 0.8171], ["O", 0.1371, 0.4082, 0.7227], ["O", 0.2705, 0.7617, 0.7222], ["Sc", 0.2035, 0.9117, 0.8124], ["O", 0.1665, 0.6722, 0.9086], ["O", 0.659, 0.689, 0.8911], ["O", 0.1521, 0.8328, 0.9621], ["Sc", 0.1796, 0.592, 0.7562], ["O", 0.8679, 0.3919, 0.8485], ["O", 0.6893, 0.7587, 0.7755], ["O", 0.0192, 0.0128, 0.9618], ["O", 0.1429, 0.3148, 0.6678], ["Sc", 0.7104, 0.9188, 0.8646], ["O", 0.8572, 0.2568, 0.7254], ["O", 0.5231, 0.3621, 0.9104], ["O", 0.4891, 0.4873, 0.6664], ["O", 0.1491, 0.1654, 0.7219], ["O", 0.8378, 0.1618, 0.9626], ["Sc", 0.6364, 0.6059, 0.8126], ["O", 0.3567, 0.6082, 0.7773], ["Sc", 0.7111, 0.9595, 0.7593], ["O", 0.46, 0.6599, 0.7169], ["O", 0.5759, 0.7455, 0.8355], ["Sc", 0.864, 0.2433, 0.8808], ["Sc", 0.6663, 0.5679, 0.9315], ["O", 0.3498, 0.5122, 0.9085], ["Sc", 0.508, 0.8347, 0.9405], ["O", 0.2063, 0.2186, 0.7835], ["Sc", 0.0193, 0.0497, 0.8054], ["Sc", 0.5175, 0.5885, 0.7524], ["Sc", 0.8922, 0.2471, 0.8127], ["Sc", 0.903, 0.7318, 0.7539], ["O", 0.8202, 0.5619, 0.9039], ["O", 0.0167, 0.5187, 0.9614], ["O", 0.9955, 0.9949, 0.6668], ["Sc", 0.3883, 0.9408, 0.7529], ["O", 0.0311, 0.8881, 0.7852], ["O", 0.6584, 0.8305, 0.6678], ["O", 0.3769, 0.1018, 0.7861], ["O", 0.5283, 0.2514, 0.8406], ["O", 0.8602, 0.0134, 0.72], ["O", 0.5129, 0.0055, 0.9619], ["Sc", 0.3418, 0.338, 0.9326], ["Sc", 0.1765, 0.0148, 0.6922], ["O", 0.514, 0.0065, 0.6668], ["O", 0.0494, 0.7243, 0.8393], ["Sc", 0.9986, 0.6676, 0.9328], ["O", 0.3576, 0.0011, 0.9096], ["O", 0.1733, 0.338, 0.9613], ["Sc", 0.5402, 0.1799, 0.9322], ["O", 0.7568, 0.5623, 0.8432], ["O", 0.3099, 0.6432, 0.8535], ["O", 0.0311, 0.854, 0.903], ["O", 0.7258, 0.2522, 0.7906], ["Sc", 0.6355, 0.4694, 0.6949], ["O", 0.7196, 0.0919, 0.8432], ["Sc", 0.6682, 0.1781, 0.6964], ["O", 0.6856, 0.2324, 0.8983], ["O", 0.6598, 0.8208, 0.9616], ["O", 0.1722, 0.845, 0.666], ["Sc", 0.8715, 0.7337, 0.8739]]}, "definitions": "The barrier for holes is the channel's valence edge less the insulator's, and that for electrons is the insulator's conduction edge less the channel's. By our own rule, the glass's valence edge passes over one filled level for every 20 anions, which in oxides usually puts it 0.2 to 0.7 eV under the highest, and with nitrogen can put it further. Its conduction edge passes over up to as many empty levels that are spread over fewer than ten atoms.", "notes_on_the_results": {"caveats": ["Half or more of this design's stacks partly crystallised, so its mean barriers aren't those of a wholly amorphous insulator."]}, "run_times": ["r²SCAN and HSE06 on the channel's crystal (8 atoms): 8 s on 16 vCPUs (Intel Xeon).", "melt, quench and vibrations of the glass with PET-MAD, 6 runs (104 atoms): 927 to 2,133 s each on 4 vCPUs (AMD EPYC, Intel Xeon).", "r²SCAN relaxation of the glass in the DFT code, 6 runs (104 atoms): 109 to 692 s each on 16 vCPUs (AMD EPYC, Intel Xeon).", "levels of the glass in the DFT code, once with HSE06 and twice with dielectric-dependent PBE0, 6 runs (104 atoms): 247 to 506 s each on 16 vCPUs (AMD EPYC, Intel Xeon).", "melt and quench of the insulator on the channel with PET-MAD, 10 runs (279 atoms): 641 to 1,990 s each on 16 vCPUs (AMD EPYC, Intel Xeon).", "r²SCAN relaxation of the stack in the DFT code, 10 runs (375 atoms): 210 to 721 s each on 16 vCPUs (Intel Xeon)."]}